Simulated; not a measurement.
{"formula": "Cs2MnI5", "space_group": "P4/mmm", "property": "plasma frequency and Fermi velocity", "method": {"name": "r²SCAN+U+rVV10 (U = 1.7 eV on Mn)", "program": "The DFT code and BoltzTraP2 26.3.1", "known_error": "In our tests on 28 metals, its plasma frequencies missed the measured ones by 13% in the median and were mostly too high, most of all in the magnets Fe and FeSn, at 1.7 and 2.6 times the measured."}, "notes": ["BoltzTraP2 interpolated the bands from 990 irreducible k-points. The sums over the Fermi surface are at 300 K, without spin–orbit coupling. The plasma frequency is Drude's, unscreened. All electrons are taken to have one mean free path λ, which isn't calculated. Correlations that make electrons heavier are left out.", "These figures depend on the U, and this method can leave a real Mott insulator metallic.", "These are the figures of the magnetic order that is given, and can change much with that order.", "The remaining notes are on the crystal's structure and ground state.", "r²SCAN+U+rVV10 can choose the wrong magnetic order, or give one to a crystal that really has none."], "caution": "The crystal's structure or ground state is in some doubt; see the notes after the results.", "structure": {"cell": {"a": 7.944, "c": 5.752}, "sites": [["Cs", "2e", 0, 0.5, 0.5], ["Mn", "1a", 0, 0, 0], ["I", "1b", 0, 0, 0.5], ["I", "4j", 0.2498, 0.2498, 0]], "relaxed_in": "r²SCAN+U+rVV10 (U = 1.7 eV on Mn)", "starting_structure": "a calculated one, made by putting other elements into a structure from the Materials Project or the Crystallography Open Database and relaxing it with the learned potential PET-OMat"}, "values": {"plasma_frequency_eV": 1.65, "rms_fermi_velocity_1e5_m_per_s": 3.7, "resistivity_times_mean_free_path_1e-16_ohm_m2": 73.2, "lowest_plasma_frequency_eV": 1.4, "highest_plasma_frequency_eV": 1.76, "resistivity_times_mean_free_path_along_best_axis_1e-16_ohm_m2": 63.8, "resistivity_times_mean_free_path_along_worst_axis_1e-16_ohm_m2": 104, "spin_polarisation_of_current_percent": 91}, "ground_state": {"method": "r²SCAN+U+rVV10", "program": "dft", "energy_above_hull_meV_per_atom": 75, "magnetic_order": "ferromagnetic"}, "notes_on_the_results": {"notes": ["The plasma frequency is 1.76 eV in the ab plane and 1.40 along c, with a root mean square of 1.65.", "The resistivity times λ is 63.8 × 10⁻¹⁶ Ω m² in the ab plane and 104 along c, with a harmonic mean of 73.2.", "The mean plasma frequency is 1.61 eV for the majority spin and 0.35 eV for the minority spin, which add in squares. In these sums the two spins have 0.27 and 0.07 states per eV and atom, with root-mean-square velocities of 4.07 and 1.71 × 10⁵ m/s. With one relaxation time, the current's spin polarisation is 91%, in favour of the majority spin.", "The remaining notes are on the crystal's structure and ground state.", "The crystal comes out as a metal with its U, which suits insulators: a U favours moments, and an order of charges or orbitals that would open a gap can be missed."]}, "run_times": {"this_property": ["r²SCAN+U+rVV10 single point with band energies, 10 runs (8 atoms, 400 k-points, spin-polarised): from 20 s (bands at 30 k-points) to 88 s (bands at 320 k-points) on 16 vCPUs, summing to 8.7 min.", "BoltzTraP2, band interpolation and Boltzmann transport, 5 runs (8 atoms, 8 bands): from 2 s (30 irreducible k-points) to 11 s (990 irreducible k-points) on 4 vCPUs (AMD EPYC), summing to 24 s.", "Together these used 2.3 vCPU-hours."]}}